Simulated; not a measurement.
{"formula": "Pd2ZrSn", "space_group": "Fm-3m", "property": "relaxed structure and ground state", "method": {"name": "revPBE", "program": "dft", "in_general": "The crystal is relaxed with density functional theory in a plane-wave PAW code, using revPBE, a GGA functional, with spin. DFT starts from a learned potential's guess (PET-MAD or PET-OMat) where that lies near the starting structure, and from the starting structure too where the guess goes far. A few collinear magnetic orders are tried wherever a moment survives, and the relaxation keeps the starting symmetry unless such an order lowers it. All this is at 0 K, for perfectly ordered crystals, without zero-point energy, spin–orbit coupling, a Hubbard U or long-range dispersion forces."}, "values": {"volume_Å3_per_atom": 18.57, "density_g_per_cm3": 9.45, "formation_energy_eV_per_atom": -0.708, "band_gap_eV": 0.0, "magnetic_order": "none"}, "structure": {"cell": {"a": 6.673}, "sites": [["Pd", "8c", 0.25, 0.25, 0.25], ["Zr", "4a", 0, 0, 0], ["Sn", "4b", 0.5, 0.5, 0.5]], "relaxed_in": "revPBE", "starting_structure": "a calculated one from the Materials Cloud three-dimensional crystals database, as copied in the data set Massive Atomic Diversity", "before_relaxation": {"space_group": "Fm-3m", "cell": {"a": 6.542}, "sites": [["Pd", "8c", 0.25, 0.25, 0.25], ["Zr", "4a", 0, 0, 0], ["Sn", "4b", 0.5, 0.5, 0.5]]}}, "notes_on_the_results": {"notes": ["Relaxed Pd₂ZrSn: space group Fm-3m, 4 atoms in the primitive cell, 18.57 Å³ per atom, 9.45 g/cm³", "Neighbours: Pd has 4 Zr at 2.89 Å, 4 Sn at 2.89 Å and 6 Pd at 3.34 Å. Zr has 8 Pd at 2.89 Å and 6 Sn at 3.34 Å. Sn has 8 Pd at 2.89 Å and 6 Zr at 3.34 Å.", "Formation energy: −0.708 eV per atom, from fcc Pd (space group Fm-3m, ferromagnetic in revPBE, unlike the real metal), hcp Zr (space group P6_3/mmc) and grey Sn (space group Fd-3m).", "Magnetism: no moments. No lower state came from starting with parallel or opposed spins.", "Band gap (revPBE): none, so it is a metal. The density of states at the Fermi level, averaged over about 0.1 eV, is 0.45 per eV per atom."]}, "run_times": {"this_calculation": ["revPBE single point, 8 runs: from 3 s (4 atoms, 5×5×5 k-mesh, spin-polarised) to 7 s (8 atoms, 256 k-points, spin-polarised, light settings) on 4 vCPUs (AMD EPYC), summing to 35 s.", "revPBE relaxation, 2 runs (4 atoms): 5 s (8×8×8 k-mesh, 5 steps) and 9 s (14×14×14 k-mesh, 4 steps) on 4 vCPUs (AMD EPYC).", "revPBE single point with band energies (4 atoms, 9×9×9 k-mesh, bands at 108 k-points): 5 s on 4 vCPUs (AMD EPYC).", "Together these used 3.6 vCPU-minutes."]}}